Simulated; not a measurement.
{"formula": "LiGaO2", "space_group": "R-3m", "property": "elastic stiffness", "method": {"name": "r²SCAN, from the stresses under strains of about 1% with the atoms relaxed, at 0 K", "program": "dft", "known_error": "In our tests of r²SCAN on semiconductors and insulators without moments, the bulk modulus was typically 6% from the measured one (167 crystals), and the shear modulus 4%, mostly too high (57)."}, "notes": ["The constants are the independent ones, in Voigt's notation, with x along a and y in the plane of a and b.", "The first three moduli are a polycrystal's, as Hill's means of Reuss's and Voigt's bounds, and they give the sound speeds and the Debye temperature. The hydrostatic bulk modulus is a single crystal's, in the limit of zero pressure. The minimum conductivity is Cahill's estimate of what vibrations alone would carry in the same solid fully disordered, at high temperature, and isn't the crystal's.", "An elastically stable crystal can still have unstable vibrations.", "The remaining notes are on the crystal's structure and ground state.", "The measured crystal that matches it was made under high pressure, and may be only metastable at normal pressure.", "A real form can lie above another if it is made at high pressure or temperature. DFT can also misrank two forms, as r²SCAN puts rutile above anatase, and hcp Co above bcc.", "The gap in r²SCAN is typically 20 to 30% too narrow, by our tests."], "structure": {"cell": {"a": 2.908, "c": 14.408}, "sites": [["Li", "3a", 0, 0, 0], ["Ga", "3b", 0, 0, 0.5], ["O", "6c", 0, 0, 0.2415]], "relaxed_in": "r²SCAN", "starting_structure": "a measured one from the Crystallography Open Database"}, "values": {"bulk_modulus_GPa": 141, "shear_modulus_GPa": 87.7, "young_modulus_GPa": 218, "poisson_ratio": 0.24, "elastically_stable": true, "elastic_constants_GPa": {"C11": 361, "C12": 104, "C13": 41.4, "C33": 226, "C44": 56.1, "C14": -26.1}, "density_g_per_cm3": 5.13, "hydrostatic_bulk_modulus_GPa": 135, "bulk_modulus_bounds_GPa": [135, 147], "shear_modulus_bounds_GPa": [76.6, 98.8], "universal_anisotropy_index": 1.5, "bulk_over_shear_modulus": 1.61, "young_moduli_along_x_y_z_GPa": [307, 307, 218], "linear_compressibilities_along_x_y_z_per_TPa": [1.82, 1.82, 3.76], "longitudinal_sound_speed_km_per_s": 7.09, "transverse_sound_speed_km_per_s": 4.14, "mean_sound_speed_km_per_s": 4.59, "debye_temperature_K": 662, "minimum_lattice_thermal_conductivity_W_per_m_K": 2.0}, "measured": ["Measured on LiGaO2 (orthorhombic, class 2mm, Pna21): density 4.19 g/cm³.", "Measured on LiGaO2 (phase not stated): density 4187 kg/m³ (single crystal, orthorhombic 2mm).", "Measured on LiGaO2 (orthorhombic, class 2mm, Pna21): transverse speed of sound 3500 m/s, or 3.5 km/s (piezoelectrically stiffened shear mode v4D).", "Measured on LiGaO2 (orthorhombic, class 2mm, Pna21): transverse speed of sound 3500 m/s (piezoelectrically stiffened shear mode v4D)."], "ground_state": {"method": "r²SCAN", "program": "dft", "energy_above_hull_meV_per_atom": 38, "magnetic_order": "none"}, "notes_on_the_results": {"notes": ["The remaining notes are on the crystal's structure and ground state.", "The crystal lies 38 meV per atom above another structure of this formula, a measured one (COD 1526802) in space group Pna2_1."]}, "run_times": {"this_property": ["r²SCAN relaxation in a fixed cell for the elastic constants, 4 runs (4 atoms, 500 k-points): from 5 s (3 steps) to 24 s (4 steps) on 4 vCPUs, summing to 43 s."]}}